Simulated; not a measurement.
{"formula": "BiOsSe", "space_group": "P2_1/c", "property": "band gap", "method": {"name": "HSE06, without phonons or spin–orbit coupling, but for the values that name the coupling", "program": "dft", "known_error": "In our tests on 13 compounds of Ru, Rh or Os without moments, to which it gave under 2.3 eV, HSE06's gap was always wider than the measured one, by 0.35 eV on average."}, "notes": ["HSE06's band edges were sought on its k-mesh, at points where the ground state's bands lie at or near their edges, and where its own levels pointed to a narrower gap. So a place that symmetry doesn't fix is usually taken from those bands, and is only rough.", "The change that spin–orbit coupling makes to the gap is from HSE06 made self-consistent with it.", "Coordinates of k are in the reciprocal axes of the conventional cell."], "structure": {"cell": {"a": 6.573, "b": 6.451, "c": 6.587, "beta": 113.2}, "sites": [["Bi", "4e", 0.1444, 0.1379, 0.3771], ["Os", "4e", 0.2966, 0.513, 0.3029], ["Se", "4e", 0.353, 0.635, 0.6782]], "relaxed_in": "r²SCAN", "starting_structure": "a calculated one from the Materials Project"}, "values": {"band_gap_eV": 1.2, "gap_type": "indirect", "valence_top_at": "near k = (0.45, 0, −0.22)", "conduction_bottom_at": "near k = (0.42, 0.46, −0.55)", "least_direct_gap_eV": 1.44, "least_direct_gap_at": "near k = (0.41, 0.46, −0.54)", "band_gap_with_spin_orbit_eV": 1.05, "least_direct_gap_with_spin_orbit_eV": 1.24}, "ground_state": {"method": "r²SCAN", "program": "dft", "energy_above_hull_meV_per_atom": 205, "band_gap_eV": 0.71, "band_gap_with_spin_orbit_eV": 0.62, "magnetic_order": "none"}, "notes_on_the_results": {"notes": ["The coupling changes the ground state's gap by at most a third, and on average narrows its direct gaps by under a third of the least one, so the bands are taken not to be inverted by it."]}, "run_times": {"this_property": ["HSE06 single point with band energies, 3 runs (12 atoms): from 22 s (3×3×3 k-mesh, bands at 11 k-points) to 32 s (64 k-points, bands at 4 k-points) on 16 vCPUs (AMD EPYC), summing to 82 s.", "HSE06 single point, 3 runs (12 atoms): from 19 s (3×3×3 k-mesh) to 25 s (64 k-points) on 16 vCPUs (AMD EPYC), summing to 65 s.", "HSE06+SOC single point with band energies (12 atoms, 36 k-points, bands at 5 k-points): 2.4 min on 32 vCPUs (AMD EPYC).", "Together these used 1.9 vCPU-hours."]}}